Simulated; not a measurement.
{"material": "amorphous SiO₂/largely crystalline HfO₂ with an oxide layer of 50% Rb and 50% Sr, at 10.9×10¹⁴ cations/cm²", "family": "thinner and thicker dipole layers between amorphous silica and largely crystalline hafnia", "design": {"dopant": "Rb", "codopant": "Sr", "share": 50, "cations": 12}, "added_cations_1e14_per_cm2": {"Rb": 5.44, "Sr": 5.44}, "method": "Learned potentials made this structure. NEP89 quenched the two films, and PET-MAD relaxed them, and then, with every mass set to 25 u, melted the middle of the stack at 5000 K, held it at 3200 K for 4.5 ps, cooled it to 1400 K in 9 ps and then to 100 K, and relaxed it. r²SCAN at 500 eV (PAW, Γ point, dipole correction) then relaxed it for up to 12 steps, towards 0.12 eV/Å. Atoms tagged 0 stayed where the potentials put them, and those tagged 2 moved as one body. The undoped stacks' and crystalline oxides' values were calculated beforehand in the DFT code, with the same PAW files. A threshold shift is the vacuum step of a blank, which is the same stack with a layer of HfO₂, less this stack's. The blank's layer has as many cations as this one. What HSE06 adds to the blank is taken from a blank with eight. No cell was tested for whether bonds still join the silica to the hafnia.", "check_against_measurements": "At this dose the method failed its check. With La, Al and Y, mean shifts from the blank were 0.37 V off, where predicting no shift gives 0.29, though the three came out in the measured order. From the stack with no layer, which wasn't the check's zero, they were 0.20 V off. The measured values were interpolated or scaled from other doses, and the other elements and quantities are unchecked at this one. No measured shift was compared for Rb. Measured with Sr alone, in other stacks: the most negative of five caps of unknown dose (Kirsch et al., Applied Physics Letters, 2008), whose shifts were 0.25 to 0.6 V in size (Sivasubramani et al., VLSI Symposium 2007).", "limits": "There is no silicon channel, gate metal or fixed charge, and the layer was put at the interface by hand. The potentials have no explicit long-range electrostatics. PET-MAD's energies favour large dipoles more than r²SCAN's do, so it probably exaggerates differences between layers. The slab's free faces can set its gap. The melt's height is fixed by an assumed volume for each oxide, which the added thickness mostly repeats.", "note": "This is one small glass. Its step scatters from glass to glass by 0.6 to 1.2 V, depending on the layer, so only the mean of many is a prediction. A state's shares are as the DFT code divides it among the atoms, and another division would give other shares.", "zero_of_the_shifts": "The blank only adds HfO₂ to HfO₂, which should shift nothing, yet its vacuum step lies 0.41 ± 0.05 V from that of the stack with no layer, for an unknown cause. So the zero of these shifts is unsure by about that much, and those from the blank were mostly more negative than the measured ones.", "threshold_shift_of_all_cells_V": {"mean": -2.36, "standard_error": 0.113, "cells": 120, "mean_from_the_stack_with_no_layer": -1.944}, "r2SCAN": {"vacuum_step_hafnia_less_silica_eV": -0.776, "slab_gap_eV": 3.519, "highest_filled_state_shares": {"Si": 0.0, "O": 0.95, "Hf": 0.05, "Rb": 0.0, "Sr": 0.0}, "lowest_empty_state_shares": {"Si": 0.02, "O": 0.43, "Hf": 0.02, "Rb": 0.2, "Sr": 0.33}, "threshold_shift_V": -1.806, "largest_force_left_eV_per_angstrom": 0.361, "dopants": {"Rb": {"effective_coordination_number": 5.36, "oxygen_bond_angstrom": 2.865, "share_of_its_oxygens_on_Si": 0.8, "share_of_its_oxygens_on_Hf": 0.3}, "Sr": {"effective_coordination_number": 5.35, "oxygen_bond_angstrom": 2.482, "share_of_its_oxygens_on_Si": 0.46, "share_of_its_oxygens_on_Hf": 0.62}}, "Si_O_Si_bridges": 42, "oxygens_on_one_Si": 13, "O_O_bonds": 0}, "structure_from_the_learned_potentials": {"cell_angstrom": [10.5, 10.5, 31.0], "elements": "Si O O O O O Si O O O O O Si Si O Si O O O Si O O O Si O Si Si Si O O Si Si O Si Si Si O O O Si Si O Si O O Si O O O O O Si O Si O O O O Si O Si O Si O O O O O O O O O O O O O O O Hf Hf O O O O O Hf Hf Hf Hf O O O O O O O Hf O Hf Hf O Hf O Hf Hf O O O O O Hf O O O O O O Hf O O O Hf O O Hf Hf O Hf O O Hf O Hf Hf O Hf O O O O O O Hf Hf O Rb Rb O O Sr O Sr O O O Sr Rb Rb Sr O O Rb Sr Sr Rb", "tags": "110111110011111110000100100001110110001000001000001010101010001011100111111222121221212111212211212222212221112112122112121111122212212211122211111111111111111111111", "positions_angstrom": [[9.434, 2.301, 11.771], [3.253, 1.828, 16.897], [5.498, 1.942, 8.026], [5.239, 8.713, 11.971], [8.639, 1.051, 12.298], [3.312, 8.595, 10.018], [2.773, 6.943, 9.752], [1.724, 2.354, 14.787], [8.62, 5.064, 6.926], [3.021, 6.167, 8.232], [4.854, 0.771, 12.391], [4.492, 6.583, 10.2], [4.797, 8.125, 10.524], [5.445, 4.6, 12.885], [1.897, 6.754, 13.9], [1.82, 1.536, 16.253], [6.547, 5.158, 11.807], [2.45, 4.68, 6.023], [6.457, 4.384, 8.255], [3.416, 8.642, 6.487], [3.221, 0.674, 7.666], [8.104, 5.707, 9.601], [1.993, 8.897, 7.283], [6.089, 3.212, 7.203], [3.658, 7.049, 19.789], [8.752, 9.887, 7.548], [2.376, 6.126, 6.717], [6.188, 8.374, 8.038], [5.011, 3.895, 6.2], [2.417, 1.926, 12.234], [2.644, 5.897, 12.755], [3.962, 1.952, 11.751], [9.232, 0.253, 6.248], [8.066, 5.163, 11.189], [4.724, 7.15, 18.402], [0.744, 7.982, 7.809], [3.233, 3.182, 8.018], [9.786, 8.64, 7.72], [1.153, 7.546, 9.323], [7.53, 5.58, 8.042], [8.826, 3.444, 6.827], [0.48, 1.343, 7.866], [0.002, 1.269, 6.306], [3.533, 9.895, 5.456], [2.229, 6.256, 11.218], [3.462, 3.5, 6.419], [7.404, 2.807, 6.356], [4.726, 8.61, 7.42], [8.807, 0.345, 8.867], [3.287, 2.171, 5.512], [5.179, 9.671, 14.489], [3.953, 1.818, 8.567], [8.519, 3.554, 11.262], [2.821, 0.724, 6.059], [8.994, 6.051, 12.131], [9.991, 2.781, 5.899], [4.727, 3.321, 12.047], [9.069, 2.975, 8.369], [4.495, 9.755, 13.054], [6.768, 6.92, 7.62], [9.789, 1.638, 8.926], [0.836, 6.633, 6.879], [1.58, 2.829, 13.271], [7.237, 9.408, 7.374], [3.899, 1.623, 10.142], [10.314, 1.852, 10.423], [4.238, 5.716, 13.034], [3.229, 7.18, 5.806], [1.272, 0.677, 5.545], [1.344, 0.0, 16.116], [6.003, 4.137, 14.309], [6.103, 8.669, 9.629], [6.032, 7.547, 19.371], [8.921, 5.353, 21.873], [8.902, 1.924, 21.91], [10.033, 5.4, 25.494], [1.976, 5.405, 25.534], [7.544, 3.657, 23.726], [2.315, 5.421, 20.257], [0.828, 0.15, 25.114], [10.269, 5.003, 16.447], [10.07, 3.649, 23.537], [1.977, 8.899, 25.534], [8.725, 7.109, 20.063], [4.777, 5.411, 25.475], [10.368, 0.161, 21.384], [3.408, 8.904, 23.999], [10.373, 3.608, 21.47], [10.242, 7.19, 21.454], [6.188, 8.903, 21.564], [4.779, 1.911, 25.477], [0.994, 10.252, 19.566], [10.07, 7.151, 23.538], [4.819, 7.156, 23.517], [0.984, 8.884, 21.711], [3.747, 1.916, 21.815], [8.661, 5.407, 24.022], [3.958, 8.227, 17.51], [8.66, 1.907, 24.021], [0.828, 7.152, 25.116], [7.546, 7.159, 23.726], [6.069, 0.159, 25.109], [4.778, 8.909, 25.473], [2.338, 8.9, 20.189], [0.829, 3.651, 25.116], [2.29, 0.151, 23.716], [4.818, 3.654, 23.521], [0.689, 2.278, 17.242], [1.072, 7.162, 19.743], [0.95, 5.392, 21.722], [6.07, 3.658, 25.109], [3.612, 3.931, 19.844], [3.63, 5.462, 21.893], [7.218, 5.409, 25.538], [6.416, 3.593, 19.723], [2.292, 3.654, 23.719], [10.033, 8.908, 25.493], [9.84, 3.727, 17.924], [6.442, 0.248, 19.772], [1.979, 1.901, 25.533], [6.135, 5.517, 21.398], [6.07, 7.159, 25.106], [8.235, 5.197, 18.176], [3.62, 8.805, 21.861], [5.06, 7.245, 21.429], [7.631, 1.913, 20.214], [8.295, 8.937, 18.072], [3.409, 1.904, 24.002], [7.22, 1.91, 25.544], [7.542, 0.161, 23.727], [4.94, 3.632, 21.338], [7.217, 8.91, 25.539], [3.408, 5.406, 24.001], [5.012, 0.202, 21.359], [2.289, 7.154, 23.714], [8.66, 8.91, 24.02], [8.948, 8.932, 21.793], [8.99, 3.572, 19.998], [0.896, 1.924, 21.305], [4.817, 0.157, 23.52], [10.037, 1.901, 25.49], [10.068, 0.148, 23.534], [7.728, 5.256, 20.164], [7.666, 9.026, 19.969], [10.494, 2.881, 12.89], [6.736, 1.335, 10.375], [5.392, 10.479, 17.277], [0.863, 4.188, 19.382], [2.002, 4.378, 13.132], [2.431, 1.884, 19.356], [4.919, 5.738, 17.71], [10.274, 5.385, 14.006], [2.934, 9.544, 13.089], [8.347, 2.323, 17.773], [3.731, 10.354, 19.84], [2.883, 8.731, 15.308], [1.128, 9.714, 11.222], [8.035, 8.644, 11.91], [9.698, 7.045, 17.87], [6.207, 1.94, 21.628], [8.939, 0.277, 19.958], [6.842, 1.49, 14.306], [6.389, 4.031, 17.148], [9.82, 0.244, 17.689], [2.871, 4.714, 16.165]]}, "structure_after_r2SCAN": {"cell_angstrom": [10.5, 10.5, 31.0], "elements": "Si O O O O O Si O O O O O Si Si O Si O O O Si O O O Si O Si Si Si O O Si Si O Si Si Si O O O Si Si O Si O O Si O O O O O Si O Si O O O O Si O Si O Si O O O O O O O O O O O O O O O Hf Hf O O O O O Hf Hf Hf Hf O O O O O O O Hf O Hf Hf O Hf O Hf Hf O O O O O Hf O O O O O O Hf O O O Hf O O Hf Hf O Hf O O Hf O Hf Hf O Hf O O O O O O Hf Hf O Rb Rb O O Sr O Sr O O O Sr Rb Rb Sr O O Rb Sr Sr Rb", "tags": "110111110011111110000100100001110110001000001000001010101010001011100111111222121221212111212211212222212221112112122112121111122212212211122211111111111111111111111", "positions_angstrom": [[9.342, 2.388, 11.737], [3.17, 1.68, 16.622], [5.498, 1.942, 8.026], [5.106, 8.858, 11.905], [8.55, 1.19, 12.362], [3.237, 8.626, 9.974], [2.747, 6.965, 9.716], [1.75, 2.346, 14.544], [8.62, 5.064, 6.926], [3.021, 6.167, 8.232], [4.746, 0.895, 12.508], [4.451, 6.636, 10.201], [4.729, 8.188, 10.476], [5.397, 4.695, 12.769], [1.835, 6.835, 13.763], [1.725, 1.513, 15.977], [6.479, 5.287, 11.71], [2.45, 4.68, 6.023], [6.457, 4.384, 8.255], [3.416, 8.642, 6.487], [3.221, 0.674, 7.666], [8.121, 5.752, 9.564], [1.993, 8.897, 7.283], [6.089, 3.212, 7.203], [3.637, 6.979, 19.466], [8.752, 9.887, 7.548], [2.376, 6.126, 6.717], [6.188, 8.374, 8.038], [5.011, 3.895, 6.2], [2.346, 2.049, 11.987], [2.627, 5.954, 12.674], [3.936, 2.027, 11.698], [9.232, 0.253, 6.248], [8.014, 5.252, 11.133], [4.47, 7.414, 18.061], [0.744, 7.982, 7.809], [3.233, 3.182, 8.018], [9.786, 8.64, 7.72], [1.127, 7.528, 9.31], [7.53, 5.58, 8.042], [8.826, 3.444, 6.827], [0.48, 1.343, 7.866], [0.002, 1.269, 6.306], [3.533, 9.895, 5.456], [2.191, 6.243, 11.145], [3.462, 3.5, 6.419], [7.404, 2.807, 6.356], [4.726, 8.61, 7.42], [8.807, 0.345, 8.867], [3.287, 2.171, 5.512], [5.069, 9.577, 14.422], [3.953, 1.818, 8.567], [8.453, 3.654, 11.231], [2.821, 0.724, 6.059], [8.872, 6.177, 12.101], [9.991, 2.781, 5.899], [4.681, 3.413, 11.979], [9.069, 2.975, 8.369], [4.352, 9.846, 13.02], [6.768, 6.92, 7.62], [9.789, 1.638, 8.926], [0.836, 6.633, 6.879], [1.547, 2.901, 13.082], [7.237, 9.408, 7.374], [3.997, 1.587, 10.131], [10.243, 1.86, 10.441], [4.217, 5.829, 12.978], [3.229, 7.18, 5.806], [1.272, 0.677, 5.545], [1.106, 0.031, 15.783], [5.987, 4.283, 14.197], [6.058, 8.683, 9.614], [5.787, 7.97, 18.867], [8.837, 5.353, 21.419], [8.827, 2.042, 21.513], [9.956, 5.482, 25.064], [1.899, 5.488, 25.103], [7.467, 3.74, 23.295], [2.209, 5.48, 19.888], [0.751, 0.233, 24.684], [10.357, 5.212, 16.15], [9.993, 3.732, 23.107], [1.9, 8.982, 25.104], [8.629, 7.205, 19.66], [4.7, 5.494, 25.045], [10.315, 0.197, 20.941], [3.331, 8.987, 23.569], [10.288, 3.671, 21.025], [10.21, 7.297, 21.027], [6.17, 8.994, 21.18], [4.702, 1.994, 25.047], [0.902, 10.316, 19.074], [9.993, 7.234, 23.107], [4.742, 7.239, 23.087], [0.93, 8.946, 21.2], [3.651, 2.036, 21.36], [8.584, 5.49, 23.591], [3.344, 8.506, 17.592], [8.583, 1.99, 23.591], [0.751, 7.235, 24.686], [7.469, 7.242, 23.296], [5.992, 0.242, 24.679], [4.701, 8.992, 25.043], [2.329, 9.018, 19.589], [0.752, 3.734, 24.686], [2.213, 0.234, 23.286], [4.741, 3.737, 23.091], [0.66, 2.371, 16.934], [1.014, 7.178, 19.302], [0.858, 5.48, 21.359], [5.993, 3.741, 24.678], [3.569, 4.053, 19.345], [3.562, 5.454, 21.492], [7.141, 5.492, 25.108], [6.349, 3.649, 19.333], [2.215, 3.737, 23.289], [9.956, 8.99, 25.063], [9.75, 3.843, 17.457], [6.355, 0.374, 19.42], [1.902, 1.984, 25.103], [6.062, 5.68, 20.842], [5.993, 7.242, 24.676], [8.184, 5.347, 17.764], [3.564, 8.916, 21.38], [5.006, 7.388, 21.041], [7.502, 1.994, 19.961], [8.206, 9.048, 17.633], [3.332, 1.987, 23.572], [7.143, 1.993, 25.113], [7.465, 0.244, 23.297], [4.825, 3.745, 20.906], [7.14, 8.993, 25.109], [3.331, 5.489, 23.571], [4.913, 0.295, 20.965], [2.212, 7.237, 23.284], [8.583, 8.993, 23.59], [8.892, 9.037, 21.353], [8.906, 3.546, 19.479], [0.8, 1.97, 20.918], [4.74, 0.24, 23.09], [9.96, 1.984, 25.06], [9.991, 0.23, 23.104], [7.699, 5.302, 19.748], [7.588, 9.138, 19.549], [10.462, 3.021, 12.768], [6.708, 0.77, 10.468], [5.255, 10.52, 17.032], [0.777, 4.231, 19.054], [2.027, 4.438, 13.06], [2.325, 2.001, 19.008], [4.766, 6.26, 17.008], [10.283, 5.413, 13.773], [2.788, 9.662, 13.019], [8.323, 2.616, 16.829], [3.655, 10.532, 19.439], [2.646, 8.736, 15.187], [0.77, 9.469, 11.318], [7.171, 7.972, 13.52], [9.71, 7.201, 17.504], [6.104, 2.043, 21.333], [8.842, 0.4, 19.534], [6.848, 1.625, 14.35], [6.28, 4.345, 16.709], [9.617, 0.43, 17.232], [2.738, 4.666, 16.03]]}, "run_times": ["melt and quench of 2 cells with the learned potential PET-MAD, 64 runs (165 atoms): 2,137 to 5,387 s each on 4 vCPUs (AMD EPYC, Intel Xeon).", "r²SCAN relaxation, 121 runs (165 atoms): 129 to 1,321 s each on 16 vCPUs (AMD EPYC, Intel Xeon).", "HSE06 single point, 4 runs (165 atoms): 450 to 978 s each on 16 vCPUs (AMD EPYC, Intel Xeon)."]}